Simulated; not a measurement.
{"formula": "CaMn4O8", "space_group": "P-1", "property": "orbital make-up of the electronic states", "method": {"name": "r²SCAN+U (U = 1.7 eV on Mn), with Löwdin's projections of the states", "program": "our DFT code", "known_error": "In our tests on eleven compounds of Cr to Ni, VASP's U, which acts on other orbitals than our DFT code's, gave the d states 1 to 9 points more of the valence edge, in one made the lowest empty state another band's, and moved the d states' centre up by up to 0.4 eV and the anion's p down by up to 0.6 in the five where those were compared, while another choice of orbitals often changes a share by 10 to 60% of itself."}, "notes": ["Our DFT code projects the states on free atoms' orbitals, made orthogonal by Löwdin's method, and our own script averages over energy, so counts and shares are approximate.", "A shell's centre is the mean energy of the middle 80% of its filled states, over all its element's atoms, and its marks are the means around their 10% and 90% points. Its count includes its share of the bonds, so a formally empty shell has one too.", "What a shell has below the lowest energy that is counted, as in the 2s bands of N, O and F, is left out, so its count can be short.", "Energies are from the valence-band top, and states are counted down to −12 eV. A shell may have gaps between its marks, so its centre is a mean and needn't be a level. Weight in a distant band can pull a mark far out, and the centre too.", "The U lowers the filled states of the shell that it acts on and raises the empty ones, so these figures depend on its size.", "The shares of the highest filled and the lowest empty state are means over any states that are degenerate with them. Those within 0.3 eV can differ, since a flatter band nearby can outweigh that state.", "The rest of the states lies in shells that aren't named, such as most elements' outer s, or in no orbital, as between the atoms. Most metals' empty p shells aren't projected on, so their neighbours' counts and shares take in part of that weight.", "The empty d shell of Ca is projected on for the shares, and not for the counts.", "The d shell of Ca is wide enough to take in part of the neighbours' states, so its weight in the filled states can be too high.", "The remaining notes are on the crystal's structure and ground state.", "In our tests on oxides, the gap in r²SCAN with a U missed measured ones by 0.5 eV on average, and was about as often too wide as too narrow.", "r²SCAN+U can choose the wrong magnetic order, or give one to a crystal that really has none."], "caution": "The crystal's structure or ground state is in some doubt; see the notes after the results.", "values": {"filled_shells": {"Mn 3d": {"electrons_per_atom": 4.9, "centre_eV": -4.45, "lower_mark_eV": -6.7, "upper_mark_eV": -1.8}, "O 2p": {"electrons_per_atom": 5.0, "centre_eV": -3.91, "lower_mark_eV": -6.2, "upper_mark_eV": -1.9}}, "shares_within_0.3_eV_of_the_valence_band_top_percent": {"O 2p": 51, "Mn 3d": 45, "Ca 3d": 1, "the rest": 3}, "shares_within_0.3_eV_of_the_conduction_band_bottom_percent": {"Mn 3d": 62, "O 2p": 31, "Ca 3d": 1, "the rest": 6}, "shares_of_the_highest_filled_state_percent": {"O 2p": 56, "Mn 3d": 40, "Ca 3d": 1, "the rest": 3}, "shares_of_the_lowest_empty_state_percent": {"Mn 3d": 69, "O 2p": 24, "the rest": 7}}, "structure": {"cell": {"a": 5.714, "b": 5.831, "c": 5.835, "alpha": 89.64, "beta": 62.7, "gamma": 74.29}, "sites": [["Ca", "1a", 0, 0, 0], ["Mn", "2i", 0.0009, 0.4982, 0.746], ["Mn", "2i", 0.491, 0.5233, 0.2549], ["O", "2i", 0.2131, 0.3151, 0.9058], ["O", "2i", 0.2199, 0.3333, 0.399], ["O", "2i", 0.2454, 0.6897, 0.1365], ["O", "2i", 0.2523, 0.6807, 0.6515]], "relaxed_in": "r²SCAN+U (U = 1.7 eV on Mn)", "starting_structure": "a calculated one from the Materials Project"}, "ground_state": {"method": "r²SCAN+U", "program": "our DFT code", "energy_above_hull_meV_per_atom": 43, "magnetic_order": "antiferromagnetic"}, "notes_on_the_results": {"notes": ["The remaining notes are on the crystal's structure and ground state.", "The electrons with a U may settle in several states, and this is the lowest that a search found in this cell."]}, "run_times": {"this_property": ["Our DFT code, r²SCAN+U single point with density of states, 2 runs (13 atoms, 5×5×5 k-mesh, 1,320-point k-mesh for the density of states, spin-polarised): 2.4 to 2.7 min each on 16 vCPUs (AMD EPYC).", "Of these, the runs added for the analysis of the shells (methods run: r²SCAN+U) used 38 vCPU-minutes.", "Of these, the runs added for the analysis of the band edges (methods run: r²SCAN+U) used 43 vCPU-minutes.", "A calculation may also rest on runs that weren't added for it."]}}